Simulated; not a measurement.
{"series": "Binding of L, with a charge of −3, to give Co(II) with 1 × L, at a net charge of −1", "what_changes": "the ligand L", "about": "These values are gathered from the members' own records, and the series may have further members that aren't given here. A pair of members is compared in the methods that have both. The methods disagree on it if two put it in opposite orders, each by more than any stated margin, and it's otherwise too close to tell if one is within that margin. Signs are counted likewise. A percentage is null where the mean size is within the margin. Agreement between methods doesn't show that they're right.", "quantities": [{"quantity": "log₁₀ K of binding, with 12 outer waters", "methods_and_checks": ["Single points in def2-TZVPD and SMD water, with any CCSD(T) in a local approximation (DLPNO) and near its basis limit, on B3LYP-D4's structures and vibrations of the lowest forms that a learned potential proposed, at 25 °C. Any CCSD(T) has ωB97M-V's outer waters. All methods share their arrangements, which scatter by about 6 kJ/mol a solute, so small differences between members may be chance. Against 553 binding constants that were measured, or follow from measured constants, ωB97M-V's values with 12 outer waters were 2.5 powers of ten off on average (50% of their mean size), with a mean error of +1.8. The other methods' average misses were: PBE0-D3(BJ) 3.3, r²SCAN-D4 2.9, CCSD(T) 2.5 (on 131). Between like-charged cases that differ only in the ion or the ligand, the 2741 changes were off by 67% of their measured mean size, and 92% of the 1754 of a power of ten or more had the right sign. Within one oxidation state, the 2708 changes were off by 67% of their measured mean size, and 92% of the 1736 of a power of ten or more had the right sign. The check of ωB97M-V, whose marks were 2 powers of ten, 50% and 85%, was missed."], "members": [{"member": "citrate, as C₆H₅O₇³⁻", "note": "[Co(H₂O)₆]²⁺ + C₆H₅O₇³⁻ ⇌ [Co(C₆H₅O₇)(H₂O)₃]⁻ + 3 H₂O.", "ωB97M-V": 11.1, "PBE0-D3(BJ)": 14.0, "r²SCAN-D4": 13.7}, {"member": "nitrilotriacetate, as C₆H₆NO₆³⁻", "note": "[Co(H₂O)₆]²⁺ + C₆H₆NO₆³⁻ ⇌ [Co(C₆H₆NO₆)(H₂O)₂]⁻ + 4 H₂O.", "ωB97M-V": 17.0, "PBE0-D3(BJ)": 20.3, "r²SCAN-D4": 19.6}], "agreement": {"margin": 0.5, "all methods": {"on_each_member's_sign": {"agree": 2, "disagree": 0}, "on_each_pair's_order": {"agree": 1, "disagree": 0}}, "PBE0-D3(BJ) against ωB97M-V": {"on_each_member's_sign": {"agree": 2, "disagree": 0}, "on_each_pair's_order": {"agree": 1, "disagree": 0}, "mean_difference": 3.1, "mean_absolute_difference_as_percent_of_the_mean_size": 22.1, "mean_absolute_difference_in_changes_between_members_as_percent_of_their_mean_size": 6.8}, "r²SCAN-D4 against ωB97M-V": {"on_each_member's_sign": {"agree": 2, "disagree": 0}, "on_each_pair's_order": {"agree": 1, "disagree": 0}, "mean_difference": 2.6, "mean_absolute_difference_as_percent_of_the_mean_size": 18.5, "mean_absolute_difference_in_changes_between_members_as_percent_of_their_mean_size": 0.0}}}, {"quantity": "log₁₀ K of binding, with no outer waters", "methods_and_checks": ["Single points in def2-TZVPD and SMD water, with any CCSD(T) in a local approximation (DLPNO) and near its basis limit, on B3LYP-D4's structures and vibrations of the lowest forms that a learned potential proposed, at 25 °C. Each species' form was chosen by ωB97M-V, allowing for outer waters, and so needn't be its lowest without them, or in another method. Against 553 binding constants that were measured, or follow from measured constants, ωB97M-V's values with no outer waters were 9.3 powers of ten off on average (185% of their mean size), with a mean error of +9.3. The other methods' average misses were: PBE0-D3(BJ) 10.0, r²SCAN-D4 10.1, LC-ωPBE-D3(BJ) 10.4, CCSD(T) 9.1 (on 188). Between like-charged cases that differ only in the ion or the ligand, the 2741 changes were off by 121% of their measured mean size, and 93% of the 1754 of a power of ten or more had the right sign. Within one oxidation state, the 2708 changes were off by 120% of their measured mean size, and 93% of the 1736 of a power of ten or more had the right sign. The check of ωB97M-V, whose marks were 2 powers of ten, 50% and 85%, was missed."], "members": [{"member": "citrate, as C₆H₅O₇³⁻", "note": "[Co(H₂O)₆]²⁺ + C₆H₅O₇³⁻ ⇌ [Co(C₆H₅O₇)(H₂O)₃]⁻ + 3 H₂O.", "ωB97M-V": 20.8, "PBE0-D3(BJ)": 21.6, "r²SCAN-D4": 21.7, "LC-ωPBE-D3(BJ)": 22.4}, {"member": "nitrilotriacetate, as C₆H₆NO₆³⁻", "note": "[Co(H₂O)₆]²⁺ + C₆H₆NO₆³⁻ ⇌ [Co(C₆H₆NO₆)(H₂O)₂]⁻ + 4 H₂O.", "ωB97M-V": 30.9, "PBE0-D3(BJ)": 31.7, "r²SCAN-D4": 31.7, "LC-ωPBE-D3(BJ)": 33.6}], "agreement": {"margin": 0.5, "all methods": {"on_each_member's_sign": {"agree": 2, "disagree": 0}, "on_each_pair's_order": {"agree": 1, "disagree": 0}}, "PBE0-D3(BJ) against ωB97M-V": {"on_each_member's_sign": {"agree": 2, "disagree": 0}, "on_each_pair's_order": {"agree": 1, "disagree": 0}, "mean_difference": 0.8, "mean_absolute_difference_as_percent_of_the_mean_size": 3.1, "mean_absolute_difference_in_changes_between_members_as_percent_of_their_mean_size": 0.0}, "r²SCAN-D4 against ωB97M-V": {"on_each_member's_sign": {"agree": 2, "disagree": 0}, "on_each_pair's_order": {"agree": 1, "disagree": 0}, "mean_difference": 0.85, "mean_absolute_difference_as_percent_of_the_mean_size": 3.3, "mean_absolute_difference_in_changes_between_members_as_percent_of_their_mean_size": 1.0}, "LC-ωPBE-D3(BJ) against ωB97M-V": {"on_each_member's_sign": {"agree": 2, "disagree": 0}, "on_each_pair's_order": {"agree": 1, "disagree": 0}, "mean_difference": 2.15, "mean_absolute_difference_as_percent_of_the_mean_size": 8.3, "mean_absolute_difference_in_changes_between_members_as_percent_of_their_mean_size": 10.9}}}, {"quantity": "the product's shortest bond from the centre to that ligand, in Å", "methods_and_checks": ["B3LYP-D4 in C-PCM water, with no outer waters. Each species' form was chosen by ωB97M-V, allowing for outer waters, and so needn't be its lowest without them, or in another method."], "members": [{"member": "citrate, as C₆H₅O₇³⁻", "note": "In [Co(C₆H₅O₇)(H₂O)₃]⁻.", "B3LYP-D4": 2.057}, {"member": "nitrilotriacetate, as C₆H₆NO₆³⁻", "note": "In [Co(C₆H₆NO₆)(H₂O)₂]⁻.", "B3LYP-D4": 2.059}]}]}